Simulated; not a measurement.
{"formula": "Ca2Cu(PO4)2", "space_group": "P-1", "property": "electric field gradients and quadrupole couplings", "method": {"name": "r²SCAN+U (U = 3 eV on Cu)", "program": "dft", "known_error": "In our tests on 74 crystals, none a known magnet or with a U, 83 quadrupole couplings lay typically 10% from the measured ones, but small ones can be far off, and in four salts with nearly degenerate d orbitals Fe's Mössbauer splittings were mostly 1.6 to 3 times too large."}, "notes": ["The gradients are for atoms at rest. Vzz is the tensor's principal value of largest size. A coupling is the size of eQVzz/h, for the isotope's tabulated quadrupole moment Q (Stone, IAEA, INDC(NDS)-0833, 2021). A site's number counts its element's sites in the structure's order.", "The gradients are those of the magnetic state, whose order, uneven filling of the orbitals or slight distortion can give a site a gradient or an asymmetry that the structure's symmetry forbids. Where it makes a site's atoms differ, the largest is given. An NQR line leaves out the hyperfine field of that order, which would split it.", "The remaining notes are on the crystal's structure and ground state.", "In our tests on ten oxides and oxychlorides of divalent Cu, the gap in r²SCAN with a U missed measured ones by 0.4 eV on average, and was from 1.0 too narrow to 0.4 too wide.", "r²SCAN+U can choose the wrong magnetic order, or give one to a crystal that really has none."], "caution": "Some of these results are doubtful; see the notes after them.", "values": {"sites": {"Ca": {"Vzz_1e21_V_per_m2": -2.74, "asymmetry": 0.85, "isotope": "43Ca", "quadrupole_coupling_size_MHz": 2.71, "highest_NQR_line_MHz": 0.535}, "Cu": {"Vzz_1e21_V_per_m2": -10.7, "asymmetry": 0.16, "Vzz_axis": "at 89° to its shortest bond (to O)", "isotope": "63Cu", "quadrupole_coupling_size_MHz": 57.2, "highest_NQR_line_MHz": 28.7}, "P": {"Vzz_1e21_V_per_m2": 0.96, "asymmetry": 0.33}, "O1": {"Vzz_1e21_V_per_m2": 7.51, "asymmetry": 0.17, "isotope": "17O", "quadrupole_coupling_size_MHz": 4.65, "highest_NQR_line_MHz": 1.39}, "O2": {"Vzz_1e21_V_per_m2": 8.69, "asymmetry": 0.84, "isotope": "17O", "quadrupole_coupling_size_MHz": 5.38, "highest_NQR_line_MHz": 1.46}, "O3": {"Vzz_1e21_V_per_m2": 8.47, "asymmetry": 0.52, "isotope": "17O", "quadrupole_coupling_size_MHz": 5.24, "highest_NQR_line_MHz": 1.5}, "O4": {"Vzz_1e21_V_per_m2": 7.85, "asymmetry": 0.11, "isotope": "17O", "quadrupole_coupling_size_MHz": 4.86, "highest_NQR_line_MHz": 1.45}}}, "structure": {"cell": {"a": 4.739, "b": 5.736, "c": 6.645, "alpha": 78.12, "beta": 87.47, "gamma": 72.16}, "sites": [["Ca", "2i", 0.3043, 0.3136, 0.3274], ["Cu", "1a", 0, 0, 0], ["P", "2i", 0.3767, 0.2829, 0.7956], ["O", "2i", 0.229, 0.5438, 0.6625], ["O", "2i", 0.2206, 0.2343, 1.0023], ["O", "2i", 0.3046, 0.7199, 0.157], ["O", "2i", 0.3717, 0.0866, 0.6717]], "relaxed_in": "r²SCAN+U (U = 3 eV on Cu)", "starting_structure": "a calculated one from the Open Quantum Materials Database"}, "ground_state": {"method": "r²SCAN+U", "program": "dft", "energy_above_hull_meV_per_atom": 0, "magnetic_order": "ferromagnetic", "kind_of_order_is_decided_in_this_method": false}, "notes_on_the_results": {"notes": ["By Löwdin's projections, Cu's d orbitals hold 9.25 electrons, and dxy + dx²−y² − (dxz + dyz)/2 − dz² is −0.66, with z along the axis of Vzz. These counts move charge from anions to cations, so they compare only between sites with like neighbours, and to about 0.03 electron. A positive imbalance makes Vzz more positive, but uneven p orbitals, which aren't counted, often outweigh it.", "Where the asymmetry is near 1, Vzz's sign and axis say little.", "The remaining notes are on the crystal's structure and ground state.", "The magnetic order is undecided, since the lowest states are too close to rank with confidence.", "The electrons with a U may settle in several states, and this is the lowest that a search found in this cell."]}, "run_times": {"this_property": ["r²SCAN+U single point with electric field gradients (13 atoms, 288 k-points, spin-polarised): 30 s on 16 vCPUs (AMD EPYC).", "r²SCAN+U single point (13 atoms, 288 k-points, spin-polarised): 38 s on 16 vCPUs (AMD EPYC).", "Together these used 18 vCPU-minutes."]}}